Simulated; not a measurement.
{"series": "Interstitial Cl at the dislocations of ZnSe", "what_changes": "the dislocation", "about": "These values are gathered from the members' own records, and the series may have further members that aren't given here. A pair of members is compared in the methods that have both. The methods disagree on it if two put it in opposite orders, each by more than any stated margin, and it's otherwise too close to tell if one is within that margin. Signs are counted likewise. A percentage is null where the mean size is within the margin. Agreement between methods doesn't show that they're right.", "quantities": [{"quantity": "the binding energy at the best place found, with the Fermi level at mid-gap unless a note says otherwise, in eV (positive for attraction)", "methods_and_checks": ["Plane-wave PAW DFT, on periodic arrays of dislocations 1 to 4 nm apart. r²SCAN relaxed the structures, and the other methods are single points. This kind of calculation missed its small check against measurements. In Si, r²SCAN binds neutral O 44% and neutral B 90% more strongly than measured, and neutral Au 53% more weakly, though measurements average over sites. A weaker check of sites, mostly against images of nitride alloys, passed with 9 of 10: in eight cases in GaN, AlN and diamond (four from one experiment) r²SCAN puts the solute on the observed side of the core, as its size alone would, and in GaN it picks the dislocation that gathers more Al, but not the one that gathers more Mg. Binding energies in other hosts, and the charge levels, are unchecked."], "members": [{"member": "30° Shockley partial (Se core)", "note": "Its charge is +1 at the core and +1 in the perfect crystal. Its record lists doubts.", "r²SCAN": 2.53, "HSE06": 2.59, "dielectric-dependent r²SCAN hybrid": 2.57}, {"member": "30° Shockley partial (Zn core)", "note": "Its charge is −1 at the core and +1 in the perfect crystal. Its record lists doubts.", "r²SCAN": 2.38, "HSE06": 2.16, "dielectric-dependent r²SCAN hybrid": 2.36}, {"member": "perfect screw dislocation (glide set)", "note": "Its charge is +1 at the core and +1 in the perfect crystal.", "r²SCAN": 2.56, "HSE06": 2.58, "dielectric-dependent r²SCAN hybrid": 2.57}], "agreement": {"margin": 0.03, "all methods": {"on_each_member's_sign": {"agree": 3, "disagree": 0}, "on_each_pair's_order": {"agree": 2, "disagree": 0, "too_close_to_tell": 1}}, "HSE06 against r²SCAN": {"on_each_member's_sign": {"agree": 3, "disagree": 0}, "on_each_pair's_order": {"agree": 2, "disagree": 0, "too_close_to_tell": 1}, "mean_difference": -0.0467, "mean_absolute_difference_as_percent_of_the_mean_size": 4.0, "mean_absolute_difference_in_changes_between_members_as_percent_of_their_mean_size": 155.6}, "dielectric-dependent r²SCAN hybrid against r²SCAN": {"on_each_member's_sign": {"agree": 3, "disagree": 0}, "on_each_pair's_order": {"agree": 2, "disagree": 0, "too_close_to_tell": 1}, "mean_difference": 0.01, "mean_absolute_difference_as_percent_of_the_mean_size": 0.9, "mean_absolute_difference_in_changes_between_members_as_percent_of_their_mean_size": 33.3}}}]}